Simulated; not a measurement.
{"formula": "Mg6SeS5", "space_group": "C2/m", "property": "point defect", "of": {"defect": "Al on Mg's site", "site": ["Mg", "8j", 0.245, 0.3293, 0.7475]}, "method": {"name": "r²SCAN supercell at one k-point, searched from several starting structures in PBEsol, corrected for its size, and set against HSE06's band edges", "program": "VASP 6.6.1, with our DFT code for the band edges and the permittivity, and pydefect 0.10.1 for the correction", "known_error": "Twenty donors' levels were 0.15 eV from measured ones on average, but the seven deeper than 0.1 eV were 0.4 off and the worst 1.4; formation energies were 0.5 eV off for Schottky and Frenkel pairs, nearly all in halides, and a like calculation of neutral oxygen vacancies was 0.8 eV off."}, "notes": ["Aligned by the mean electrostatic potential, HSE06's valence-band top lies 0.41 eV below r²SCAN's, and its conduction-band bottom 0.07 eV below r²SCAN's, whose gap is 3.20 eV with the supercell's settings. Unless it is said below, a deep level stays put while those edges move, so its depth changes by that edge's shift.", "The remaining notes are on the crystal's structure and ground state.", "The gap in r²SCAN is typically 20 to 30% too narrow, by our tests."], "caution": "Some of these results are doubtful; see the notes after them.", "structure": {"cell": {"a": 6.43, "b": 11.138, "c": 6.428, "beta": 109.47}, "sites": [["Mg", "4i", 0.2568, 0, 0.7463], ["Mg", "8j", 0.245, 0.3293, 0.7475], ["Se", "2a", 0, 0, 0], ["S", "2d", 0, 0.5, 0.5], ["S", "4g", 0, 0.3336, 0], ["S", "4h", 0, 0.1667, 0.5]], "relaxed_in": "r²SCAN", "starting_structure": "a calculated one from the Alexandria database"}, "values": {"host_band_gap_eV": 3.54, "stable_charges": [1, 0, -1], "transition_levels": [{"charges": "+1/0", "above_valence_band_eV": 3.26, "below_conduction_band_eV": 0.28}, {"charges": "0/-1", "above_valence_band_eV": 3.38, "below_conduction_band_eV": 0.16}], "formation_energy_with_fermi_level_at_valence_band_top_eV": {"+1": -1.75, "0": 1.51, "-1": 4.89}, "formation_energy_with_fermi_level_in_mid_gap_eV": 0.02, "growth_for_these_energies": {"favours_the_defect": "most", "chemical_potentials_from_elements_at_0_K_eV": {"Al": 0.0, "Mg": -1.2}, "in_equilibrium_with": ["the phases into which the crystal would decompose, in its place", "elemental Al", "solid MgS from the Materials Project", "solid MgAl₂Se₄ (structure by analogy)"]}, "unpaired_electrons": {"+1": 0, "0": 1, "-1": 0}, "capture_of_a_carrier": {"charge_before": 0, "captures": "hole", "zero_phonon_line_eV": 3.26, "relaxation_energy_eV": 0.62, "mean_phonon_energy_meV": 34, "huang_rhys_factor": 18.3, "classical_barrier_to_nonradiative_capture_eV": 2.83, "emission_peak_if_radiative_eV": 2.64, "emission_width_at_300_K_eV": 0.45}}, "ground_state": {"method": "r²SCAN", "program": "our DFT code", "energy_above_hull_meV_per_atom": 9, "magnetic_order": "none"}, "notes_on_the_results": {"notes": ["Charges from +1 to −1 were calculated, in a supercell of 48 atoms whose images lie 9.8 Å apart. There, at one mean-value k-point, away from Γ, VASP relaxed ten defect structures with PBEsol, and then, with r²SCAN, the best at each charge that the defect held. A relaxation stops, often at its first step in the second functional, once it is predicted to gain under 4 meV more in the first or 8 meV in the second, and that gain is counted. One that runs out of steps may have up to 50 meV left. The size correction (after Kumagai and Oba) uses a static permittivity of 15.3. Of two sites it is on the one that is lowest at a charge of +1, by 0.04 eV in PBEsol. Its other charges were started only there, and on another site its levels may differ.", "At a charge of +1, it has 5 S at 2.43 to 2.51 Å and 1 Se at 2.58 Å, where Mg had 5 S at 2.57 to 2.64 Å and 1 Se at 2.68 Å. At a charge of 0, with one unpaired electron and 53% of the atoms' spin on one Al, it has 5 S at 2.54 to 2.64 Å and 1 Se at 2.68 Å, where Mg had 5 S at 2.57 to 2.64 Å and 1 Se at 2.68 Å. At a charge of −1, it has 5 S at 2.69 to 2.76 Å and 1 Se at 2.75 Å, where Mg had 5 S at 2.57 to 2.64 Å and 1 Se at 2.68 Å.", "These energies put the crystal 9 meV per atom above its competing phases of other formulas, which is within the functional's error, so it is taken as level with them, which narrows the chemical potentials' range or fixes them.", "At a charge of 0 the defect can capture a hole from the valence-band top, which frees 3.26 eV. The atoms then move, by 1.7 amu^½ Å in mass-weighted distance, and give 0.62 eV to phonons, so the emission peaks at 2.64 eV. Of that relaxation, 0.27 eV is the correction for the cell's size, mostly for the ions' polarisation beyond it. The motion and its forces are only those within the cell. By the forces that set off that motion, the phonons' mean energy is 34 meV, and so the Huang–Rhys factor is 18. That makes the band 0.34 eV wide at half its height in the cold, and 0.45 eV at 300 K. The two states' parabolas cross 2.8 eV up, which is the classical barrier to capture without light. Any error in HSE06's gap passes into these energies. Stiff modes rule the phonons' mean energy, so the Huang–Rhys factor is a lower bound. In our tests in GaN, this method's emission peaks were 0.15 to 0.9 eV too low.", "With the Fermi level less than 1.75 eV above the valence-band top its energy is below zero, so it would form until it had pushed the Fermi level back.", "The charge 0 is stable by only 0.06 eV, which is within this method's error, so it may not be stable at all. Only the nearest neighbours are listed, so longer bonds may be left out. HSE06 often makes so wide a gap too narrow, by a few tenths of an eV or, in the widest, by over 2 eV, so levels may lie further from one edge or both than is given, and one just inside the true gap may be missed. The edges' error also passes into the formation energies of charged states, and of those with a shallow or localised carrier."]}, "run_times": {"this_property": ["Our DFT code, r²SCAN single point (12 atoms, 36 k-points): 8 s on 4 vCPUs (AMD EPYC).", "Our DFT code, HSE06 single point with band energies (12 atoms, 3×3×3 k-mesh, bands at 3 k-points): 40 s on 16 vCPUs (AMD EPYC).", "Our DFT code, r²SCAN single point with band energies (12 atoms, 100 k-points, bands at 4 k-points): 9 s on 4 vCPUs (AMD EPYC).", "Our DFT code, r²SCAN DFPT Γ-point phonons, permittivity and Born charges with their ground state (12 atoms, 36 k-points, further k-points of its own for the field's response): 37 s on 16 vCPUs (AMD EPYC).", "pydefect, finite-size charge corrections, 11 runs: 1 to 2 s each on 4 vCPUs (AMD EPYC), summing to 16 s.", "Its runs, timed or not, include those on the perfect crystal, and any on an element, but not those behind its hull of competing phases."]}}